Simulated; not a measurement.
{"formula": "Ba2CoZn4", "space_group": "I4/mmm", "property": "orbital make-up of the electronic states", "method": {"name": "r²SCAN, with Löwdin's projections of the states", "program": "our DFT code", "known_error": "In our tests on 61 crystals, our DFT code and VASP agreed within 0.05 eV on a centre and 1 point on a share nine times in ten, but another choice of orbitals often changes a share by 10 to 60% of itself, and typically moves a centre by 0.1 eV, or by 0.3 for an early metal's d and 0.7 for a metal's p."}, "notes": ["Our DFT code projects the states on free atoms' orbitals, made orthogonal by Löwdin's method, and our own script averages over energy, so counts and shares are approximate.", "A shell's centre is the mean energy of the middle 80% of its filled states, over all its element's atoms, and its marks are the means around their 10% and 90% points. Its count includes its share of the bonds, so a formally empty shell has one too.", "In our tests against measurement (in arXiv:1505.05245 and arXiv:2007.11150), r²SCAN put the d states of Zn and Cd 1.6 to 3.2 eV too high.", "Energies are from the Fermi level, and states are counted down to −12 eV, or −17 for Ba 5p and Zn 3d. A shell may have gaps between its marks, so its centre is a mean and needn't be a level. Weight in a distant band can pull a mark far out, and the centre too.", "Densities of states are of both spins, and are converged to about 5%, except beside narrow peaks and in dips. Those at the Fermi level are averaged over about 0.1 eV, so beside a steep edge they take in its tail.", "The empty d shell of Ba is projected on for the shares, and not for the counts.", "The d shell of Ba is wide enough to take in part of the neighbours' states, so its weight at the Fermi level can be too high.", "These states are calculated without spin–orbit coupling, which would split Ba 5p.", "The remaining notes are on the crystal's structure and ground state.", "r²SCAN puts the magnetic metals Cr, Fe and Co too low in energy beside many of their compounds, so one that has been made can seem unstable, most of all where that element is among its competing phases.", "r²SCAN can give a metal moments that are too large, or that the real one lacks, and can choose the wrong order."], "caution": "Some of these results are doubtful; see the notes after them.", "structure": {"cell": {"a": 4.759, "c": 16.882}, "sites": [["Ba", "4e", 0, 0, 0.3535], ["Co", "2a", 0, 0, 0], ["Zn", "4c", 0, 0.5, 0], ["Zn", "4e", 0, 0, 0.1337]], "relaxed_in": "r²SCAN", "starting_structure": "a calculated one from the Alexandria database"}, "values": {"filled_shells": {"Ba 5p": {"electrons_per_atom": 6.0, "centre_eV": -14.16, "lower_mark_eV": -14.3, "upper_mark_eV": -14.1}, "Co 3d": {"electrons_per_atom": 8.2, "centre_eV": -1.75, "lower_mark_eV": -3.0, "upper_mark_eV": -0.8}, "Zn 3d": {"electrons_per_atom": 10.0, "centre_eV": -7.1, "lower_mark_eV": -7.3, "upper_mark_eV": -6.8}}, "states_at_the_fermi_level_per_eV_per_atom": 0.4, "mean_states_per_eV_per_atom_in_ranges_from_the_fermi_level": {"−1.5 to 0 eV": 0.74, "−0.3 to 0 eV": 0.56, "0 to 0.3 eV": 0.43, "0 to 1.5 eV": 0.7}, "shares_at_the_fermi_level_percent": {"Ba 5d": 51, "Co 3d": 8, "Zn 3d": 1, "the rest": 40}, "states_at_the_fermi_level_per_eV_per_atom_of_its_element": {"Ba 5d": 0.72, "Co 3d": 0.23, "Zn 3d": 0.004}}, "ground_state": {"method": "r²SCAN", "program": "our DFT code", "energy_above_hull_meV_per_atom": 135, "magnetic_order": "antiferromagnetic"}, "notes_on_the_results": {"notes": ["Within 1.5 eV of the Fermi level the density of states, per eV and atom and averaged over about 0.1 eV, is highest (1.42) at −1.00 eV. It stays above half of that from −1.28 to −0.73 eV. Within 1.5 eV of the Fermi level it is lowest (0.35) at the upper end of that range.", "The rest of the states lies in shells that aren't named, such as most elements' outer s, or in no orbital, as between the atoms. At the Fermi level it is so large that the named shells are a poor description. Most metals' empty p shells aren't projected on, so their neighbours' counts and shares take in part of that weight."]}, "run_times": {"this_property": ["Our DFT code, r²SCAN single point with density of states, 4 runs (14 atoms, 6×6×6 k-mesh, 1,210-point k-mesh for the density of states, spin-polarised): 84 to 96 s each on 16 vCPUs (AMD EPYC), summing to 6.1 min.", "Of these, the runs added for the analysis of the shells (methods run: r²SCAN) used 48 vCPU-minutes.", "Of these, the runs added for the analysis of the Fermi level (methods run: r²SCAN) used 50 vCPU-minutes.", "A calculation may also rest on runs that weren't added for it."]}}